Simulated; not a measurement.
{"formula": "(NH4)2CrO4", "space_group": "C2/m", "property": "spin–orbit splittings at the band edges", "method": {"name": "r²SCAN with spin–orbit coupling", "program": "dft", "known_error": "In our tests on 11 semiconductors with no atom heavier than tellurium, r²SCAN's split-off energies were typically 5% under the measured ones (in Carrier and Wei, arXiv:cond-mat/0403409), while its gaps are usually too narrow, and its spin splittings have had only one test against measurement (Sakano et al., arXiv:1205.3005)."}, "notes": ["The bands, and so the gap, were made self-consistent with spin–orbit coupling, with no atom moved.", "The crystal has an inversion, which with time reversal keeps every level twofold, so no band's spins are split.", "Coordinates of k are in the reciprocal axes of the conventional cell.", "The remaining notes are on the crystal's structure and ground state.", "In a chromate or an alkali metal's vanadate, the gap in r²SCAN+rVV10 can be too wide, as four were by 15 to 23% in our tests."], "structure": {"cell": {"a": 12.106, "b": 6.208, "c": 7.483, "beta": 115.29}, "sites": [["N", "4i", 0.0031, 0, 0.2484], ["N", "4i", 0.3322, 0, 0.2646], ["H", "4i", 0.0718, 0, 0.7184], ["H", "4i", 0.0823, 0, 0.3793], ["H", "4i", 0.3555, 0, 0.4152], ["H", "4i", 0.4119, 0, 0.2461], ["H", "8j", -0.0009, 0.1342, 0.1657], ["H", "8j", 0.221, 0.368, 0.8027], ["Cr", "4i", 0.3342, 0, 0.7886], ["O", "4i", 0.1888, 0, 0.6296], ["O", "4i", 0.4222, 0, 0.6714], ["O", "8j", 0.1383, 0.2845, 0.0733]], "relaxed_in": "r²SCAN+rVV10", "starting_structure": "a measured one from the Crystallography Open Database"}, "values": {"r²SCAN_gap_without_the_coupling_eV": 3.19, "r²SCAN_gap_with_the_coupling_eV": 3.19, "valence_top_at": "zone-boundary point k = (1, 0, −0.5)", "conduction_bottom_at": "Γ", "valence_spin_splitting_meV": 0, "valence_spin_splitting_coefficient_α_eV_Å": 0, "conduction_spin_splitting_meV": 0, "conduction_spin_splitting_coefficient_α_eV_Å": 0}, "ground_state": {"method": "r²SCAN+rVV10", "program": "dft", "energy_above_hull_meV_per_atom": 95, "magnetic_order": "none"}, "notes_on_the_results": {"notes": ["Without the coupling, neither edge is a threefold level that lies clear of the other bands, so no split-off energy is given."]}, "run_times": {"this_property": ["r²SCAN single point (30 atoms, 36 k-points): 10 s on 4 vCPUs (Intel Xeon).", "r²SCAN single point (30 atoms, 180 k-points): 14 s on 16 vCPUs (Intel Xeon).", "r²SCAN single point with band energies (30 atoms, 36 k-points, bands at 89 k-points): 16 s on 16 vCPUs (Intel Xeon).", "r²SCAN single point with band energies, 2 runs (30 atoms, 36 k-points): 8 s (bands at 11 k-points) and 12 s (bands at 10 k-points) on 4 vCPUs (Intel Xeon).", "r²SCAN+SOC single point with band energies (30 atoms, 36 k-points, with a search for the band edges over many further k-points): 15 s on 16 vCPUs (Intel Xeon).", "Together these used 14 vCPU-minutes."]}}